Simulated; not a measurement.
{"film": "amorphous Ga–Zn oxide (Ga:Zn = 1:5)", "defect": "one added H", "method": "Plane-wave PAW DFT in VASP 6.6.1, with the potentials In_d, Ga_d_GW, Zn, O and H, at 450 eV, in a periodic amorphous cell of about 72 metal atoms, made self-consistent at the one k-point (¼, ¼, ¼). Each run begins with a rough one in PBEsol, which in a charged cell gives a BRMIX warning, as it starts from neutral atoms. Every run is a single point at a structure that r²SCAN relaxed in our DFT code, in a cell that a learned potential had quenched. A defect's structure is a minimum from a search about one site. It needn't be the lowest there, nor its charge the stable one. The cell has one defect for about 100 O, and a uniform background cancels any charge. Its O are matched to the perfect film's by the least movement, which also names any vacant site, and a distance from the defect is from the nearest of that site and its H. r²SCAN and LAK are meta-GGAs, and HSE06 is a screened hybrid. A quadrupole coupling, as NMR sees it, is C_Q = eQV_zz/h, where V_zz is the largest principal value in size of the electric field gradient at the nucleus, with the atoms at rest and no spin. η is that tensor's asymmetry, from 0 to 1, and near 1 the sign of C_Q means little. Q is 2.85783 for ²H, −25.58 for ¹⁷O, 772 for ¹¹⁵In, 107 for ⁷¹Ga and 122 for ⁶⁷Zn, in mb (Pyykkö, Mol. Phys. 116, 1328, 2018), the last good to 8%. The cores are frozen, so their polarisation is left out. The atoms described are any H, any hydroxyl's O, the nearest metal to any H on metal and, where electrons are trapped, the nearby metal or pair of metals whose spheres gain most s electrons in r²SCAN. Beside an H, those must also match the metals that hold the electrons in our DFT code. If that leaves no O or no metal, the most changed one is added, which is that within 4 Å whose 1s level the defect moves most, up or down. In, Ga and Zn count as bonded to O within 2.65, 2.35 and 2.5 Å, and to H within 2.45, 2.2 and 2.25, and H to O within 1.3.", "film's_making": "The film is modelled by 7 cubic, periodic and stoichiometric cells of 150 atoms, with no surface and no hydrogen of their own. A learned potential cooled each from a melt, at 30 K/ps from 1,900 to 700 K, at no pressure. Most compositions were cooled more slowly, but those like this one then tend to crystallise. 1 more of this film's cells was dropped for beginning to crystallise. r²SCAN relaxed the cells to zero pressure, though a cube keeps a shear stress of about 1 GPa, and aged them: it put a vacancy (neutral, and +2) or a proton at each O, or a hydride beside each metal atom, relaxed, undid that and relaxed again, and kept any form that was over 0.04 eV lower with no O–O or metal–metal bond. A wider search can still find lower ones. A sputtered or ALD film isn't made so, and its structure may differ.", "known_errors": "Against PySCF's r²SCAN with all electrons in 11 small molecules, the gradients at In, Ga and Zn were on average 10 to 12% too small with the usual potentials, and 2 to 4% with semicore ones, which free the next s and p shells. With either they were about 4% too small at O, and 3% too large at H. In four cells of amorphous InGaZnO₄, semicore potentials raised In's by 10%, Ga's by 9% and Zn's by 4%. No value here is corrected for that. In five defects' cells with the usual potentials, a cutoff of 600 eV or four k-points moved an element's in r²SCAN by under 1% on average. No larger cell was tried, and no second code has repeated a film.", "lab_check": "Against seven measured couplings of Zn, Ga and O in crystalline oxides and hydroxides, r²SCAN's median miss was 20%, which misses our bar of 15%, LAK's 20% and HSE06's 18%. r²SCAN's were 20 to 26% too small at three Ga, 43% at the one Zn, and up to 17% too large at three O. With semicore potentials, which we tried afterwards, its median miss was 18%. We found none at In or H, or in a film.", "series": "Quadrupole couplings: added H atoms in amorphous Ga–Zn oxide (Ga:Zn = 1:5)", "cell": {"name": "cell 4, site 143", "atoms_with_no_defect": "Ga12 Zn60 O78", "side_Å": 12.46, "film's_density_g/cm³": 5.27}, "charge": "−1", "hydrogen_is": "H on metal", "atoms_within_4_Å_of_the_defect_or_described_below,_by_their_numbers_in_this_cell,_xyz_in_Å": "H 150: 0.00 0.00 0.00; Zn 33: 0.18 0.39 -1.58; Zn 68: -1.13 -1.29 -0.13; O 110: 0.75 1.29 1.76; O 145: -0.37 -1.50 -2.12; O 95: -2.84 -0.44 0.12; O 129: -1.15 1.69 -2.16; O 139: -0.76 -2.72 1.03; Zn 55: -2.69 1.05 -1.10; O 143: 1.84 0.93 -2.39; Zn 61: 1.42 0.20 3.17; Ga 2: -0.56 1.95 2.83; Zn 15: 1.81 2.77 1.11; Zn 48: 0.86 -2.95 -1.85; O 118: -2.17 1.09 2.69; Zn 64: -0.96 3.38 -0.95; Zn 62: 3.37 0.58 -1.29; O 99: 3.74 -0.85 -0.05; O 105: 3.37 1.92 0.26; Zn 24: -0.80 -2.35 3.01; O 142: 0.96 3.75 -0.43; Zn 34: 3.04 -2.34 0.81; O 117: 1.86 -3.51 -0.39", "about_this_form": ["This form came from a search for H on metal, which usually isn't the lowest at this charge: in r²SCAN a hydroxyl beside a metal–metal bond is often lower.", "The film doesn't go back once this defect is undone, so its changes include a lasting rearrangement."], "nuclei": [{"nucleus": "²H of atom 150", "is": "an H on metal", "neighbours_(and_how_many_O_each_metal_has)": "Zn at 1.64 Å (3 O), Zn at 1.72 Å (3 O); nearest O at 2.30 and 2.62 Å", "C_Q_MHz": {"r²SCAN": 0.044, "LAK": 0.045, "HSE06": 0.046}, "η": {"r²SCAN": 0.87, "LAK": 0.87, "HSE06": 0.85}}, {"nucleus": "¹⁷O of atom 117", "is": "the most changed O within 4 Å", "neighbours_(and_how_many_O_each_metal_has)": "Zn at 1.86 Å (3 O), Zn at 1.99 Å (4 O), Zn at 2.05 Å (4 O), Zn at 2.08 Å (5 O)", "from_the_defect_Å": 4.0, "in_the_perfect_film": "Zn at 1.91 Å (4 O), Zn at 1.94 Å (4 O), Zn at 1.99 Å (4 O), Zn at 2.07 Å (5 O)", "moved_from_there_Å": 0.14, "in_the_perfect_film_in_r²SCAN": {"C_Q_MHz": -2.13, "η": 0.76}, "C_Q_MHz": {"r²SCAN": -2.79, "LAK": -2.64, "HSE06": -2.88}, "η": {"r²SCAN": 0.66, "LAK": 0.62, "HSE06": 0.67}}, {"nucleus": "⁶⁷Zn of atom 33", "is": "the nearest metal to an H on metal", "neighbours": "O at 1.93, 1.95 and 2.03 Å; H at 1.64 Å; nearest metal Zn at 2.58 Å", "from_the_defect_Å": 1.64, "in_the_perfect_film": "O at 1.87, 1.88 and 1.89 Å; nearest metal Zn at 2.88 Å", "moved_from_there_Å": 0.4, "in_the_perfect_film_in_r²SCAN": {"C_Q_MHz": 58.6, "η": 0.07}, "C_Q_MHz": {"r²SCAN": 17.8, "LAK": 18.2, "HSE06": 18.3}, "η": {"r²SCAN": 0.86, "LAK": 0.86, "HSE06": 0.91}}], "other_atoms_within_4_Å": {"columns": "the atom (and its neighbours), its distance from the defect in Å, C_Q in MHz in the perfect film in r²SCAN, the same here in r²SCAN, LAK and HSE06, and η here in r²SCAN", "rows": ["Zn 68 (3 O and 1 H, was 4 O) 1.72 24.5 25.3 25.7 25.9 0.51", "O 110 (GaZn2) 2.30 2.65 3.89 3.78 3.98 0.14", "O 145 (Zn4) 2.62 2.72 2.48 2.26 2.59 0.61", "O 95 (GaZn2) 2.88 5.59 5.54 5.20 5.72 0.87", "O 129 (Zn4) 2.98 -2.26 -2.10 -1.97 -2.20 0.19", "O 139 (Zn4) 3.01 3.88 2.27 2.13 2.36 0.76", "Zn 55 (4 O) 3.09 -16.1 -16.9 -17.2 -17.6 0.83", "O 143 (Zn4) 3.15 -2.86 -2.66 -2.55 -2.71 0.59", "Zn 61 (4 O) 3.48 27.0 28.8 29.2 29.2 0.67", "Ga 2 (4 O) 3.49 -15.5 -17.0 -16.9 -17.7 0.52", "Zn 15 (4 O) 3.49 5.8 8.4 8.4 -8.6 0.98", "Zn 48 (3 O, was 4 O) 3.59 29.9 52.8 53.7 53.7 0.36", "O 118 (Ga2Zn) 3.62 5.30 5.22 4.89 5.41 0.60", "Zn 64 (4 O) 3.64 -15.9 -15.1 -15.4 -15.9 0.81", "Zn 62 (4 O) 3.65 16.0 17.2 17.6 17.6 0.74", "O 99 (Zn4) 3.83 -2.28 -2.45 2.27 -2.53 0.95", "O 105 (Zn4) 3.89 -1.60 -1.69 -1.58 -1.76 0.21", "Zn 24 (4 O, was 3 O) 3.90 56.8 18.4 18.8 18.6 0.81", "O 142 (Zn4) 3.90 -1.93 -2.05 -1.97 -2.08 0.66", "Zn 34 (4 O) 3.92 -27.6 -32.0 -32.1 -33.7 0.18"]}, "run_times": ["r²SCAN ground state, with core levels and field gradients, in VASP, 2 runs (150 to 151 atoms): 489 to 545 s each on 16 vCPUs (AMD EPYC).", "LAK ground state, with core levels and field gradients, in VASP (151 atoms): 602 s on 16 vCPUs (AMD EPYC).", "HSE06 ground state, with core levels and field gradients, in VASP (151 atoms): 2,282 s on 16 vCPUs (Intel Xeon)."]}